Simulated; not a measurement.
{"formula": "C17H11CoN3O4", "space_group": "Pc", "property": "surface energy and band edges", "of": {"face": "(1 0 0)", "terminations": ["H, with H (out of CH) at 0.21 Å, C at 0.59 Å, half a plane of C at 0.70 Å, CH (out of CH2) at 1.22 Å, C (out of CO) at 1.47 Å and H at 1.58 Å beneath it as cut", "O (out of CO), with H (out of CH2) at 0.13 Å, O at 0.48 Å, half a plane of C at 0.62 Å, C (out of CH) at 1.16 Å and C at 1.61 Å beneath it as cut"]}, "method": {"name": "r²SCAN+rVV10 on a slab", "program": "dft"}, "notes": ["The cut isn't flat, but goes round some atoms.", "The cut breaks 1.8 Co–O (1.99 Å) bonds per nm², for the two new faces together.", "The slab's two sides differ, so its energy and stress are their means, and any pair of numbers is in the order of the terminations.", "The slab is bare and stoichiometric. A learned potential (PET-OMat) chose its cut.", "The remaining notes are on the crystal's structure and ground state.", "Without a U, the gap in r²SCAN+rVV10 of a compound with moments on an open d shell can be several times too narrow.", "r²SCAN+rVV10 can choose the wrong magnetic order, or give one to a crystal that really has none."], "caution": "Some of these results are doubtful; see the notes after them.", "values": {"mean_surface_energy_J_per_m2": null, "ionisation_energy_eV": null, "electron_affinity_eV": null}, "structure": {"cell": {"a": 7.526, "b": 9.268, "c": 12.096, "beta": 122.24}, "sites": [["Co", "2a", 0.0005, 0.2481, 0.0012], ["C", "2a", 0.0241, 0.298, 0.4646], ["C", "2a", 0.1416, 0.0843, 0.2544], ["C", "2a", 0.1525, 0.2457, 0.5907], ["C", "2a", 0.1774, 0.4849, 0.6693], ["C", "2a", 0.1762, 0.0945, 0.9166], ["C", "2a", 0.2308, 0.3405, 0.6955], ["C", "2a", 0.2717, 0.006, 0.8585], ["C", "2a", 0.4134, 0.1521, 0.2307], ["C", "2a", 0.4827, 0.0184, 0.8978], ["C", "2a", 0.5532, 0.0632, 0.3322], ["C", "2a", 0.6069, 0.3438, 0.5846], ["C", "2a", 0.625, 0.4927, 0.5825], ["C", "2a", 0.637, 0.1073, 0.0136], ["C", "2a", 0.7109, 0.2733, 0.7045], ["C", "2a", 0.746, 0.4336, 0.1997], ["C", "2a", 0.8453, 0.4885, 0.816], ["C", "2a", 0.9781, 0.4449, 0.4458], ["O", "2a", 0.0284, 0.042, 0.9245], ["O", "2a", 0.2393, 0.2222, 0.9528], ["O", "2a", 0.6602, 0.0773, 0.1203], ["O", "2a", 0.735, 0.2044, 0.9924], ["N", "2a", 0.0555, 0.4634, 0.048], ["N", "2a", 0.2089, 0.1608, 0.1894], ["N", "2a", 0.8269, 0.344, 0.8171], ["H", "2a", -0.024, 0.0917, 0.2197], ["H", "2a", 0.1898, 0.1317, 0.6052], ["H", "2a", 0.2329, 0.4361, 0.2472], ["H", "2a", 0.3293, 0.3038, 0.7955], ["H", "2a", 0.4632, 0.2146, 0.1766], ["H", "2a", 0.5145, 0.2816, 0.4957], ["H", "2a", 0.5482, 0.4469, -0.0082], ["H", "2a", 0.7145, 0.0556, 0.3581], ["H", "2a", 0.7023, 0.1569, 0.7106], ["H", "2a", 0.7623, 0.3176, 0.1985], ["H", "2a", 0.9624, 0.2242, 0.3829]], "relaxed_in": "r²SCAN+rVV10", "starting_structure": "a measured one from the Crystallography Open Database", "slab": {"atoms": 216, "thickness_A": 19.1, "surface_cell": {"a": 9.27, "b": 12.1, "gamma": 90.0}}}, "ground_state": {"method": "r²SCAN+rVV10", "program": "dft", "energy_above_hull_meV_per_atom": 212, "magnetic_order": "ferromagnetic", "kind_of_order_is_decided_in_this_method": false}, "notes_on_the_results": {"notes": ["As cut, the slab has an electric field inside, from a polar cut or from charge that passes between its sides, and it wasn't relaxed. Another termination of this face needn't have one. Such a field tilts a slab's levels, and makes its energy depend on its thickness. So its figures are unreliable, and none is given as a value.", "The remaining notes are on the crystal's structure and ground state.", "The magnetic order is undecided, since the lowest states are too close to rank with confidence. The spins lie 7.5 Å or more apart and hardly couple, so they would be paramagnetic at all but the lowest temperatures."], "on_the_method": {"known_error": "None applies, since it gives no value."}}, "run_times": {"this_property": ["The learned potential PET-OMat, first guess at the structure, which DFT may not use (72 atoms): 39 s on 4 vCPUs (AMD EPYC).", "The learned potential PET-OMat, screening and relaxations of candidate slabs, 9 runs: from 8 s (at most 96 atoms) to 7.7 min (at most 200 atoms, 6 faces) on 16 vCPUs, summing to 34 min.", "r²SCAN+rVV10 single point, 15 runs (spin-polarised): from 38 s (72 atoms, 3×3×3 k-mesh) to 13 min (216 atoms, 30 k-points, cell with vacuum) on 16 vCPUs, summing to 65 min.", "r²SCAN+rVV10 single point, 3 runs (216 atoms, spin-polarised, cell with vacuum): from 12 min to 15 min (both of those: 30 k-points) on 32 vCPUs, summing to 40 min.", "r²SCAN+rVV10 single point with band energies (72 atoms, 12 k-points, bands at 1 k-point, spin-polarised): 24 s on 16 vCPUs (AMD EPYC).", "HSE06 single point with band energies (72 atoms, 12 k-points, bands at 2 k-points, spin-polarised): 90 s on 32 vCPUs (AMD EPYC).", "Together these used 49 vCPU-hours.", "These runs were for 6 cuts of its faces together."]}}